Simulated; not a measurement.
{"formula": "CrMnAs", "space_group": "F-43m", "property": "Bader charges", "method": {"name": "r²SCAN, with Bader's analysis of the density", "program": "our DFT code", "known_error": "In our tests on over 100 crystals, our DFT code's and VASP's mean charges of an element differed by 0.01 e in the median, and by about 0.3 e at most, in perchlorates, where our DFT code's match a calculation with all the electrons."}, "notes": ["A Bader charge is not an oxidation state: in a salt it's usually smaller, and in an alloy it also counts how the atoms share the space.", "Our own script averages the atoms' charges, and gives any maximum of the density on a bond between two like atoms of a non-metal or metalloid to those atoms.", "Electrons between the atoms, as in an electride, count as an atom's unless the density has a maximum there.", "The remaining notes are on the crystal's structure and ground state.", "r²SCAN puts the magnetic metals Cr, Fe and Co too low in energy beside many of their compounds, so one that has been made can seem unstable, most of all where that element is among its competing phases.", "r²SCAN can give a metal moments that are too large, or that the real one lacks, and can choose the wrong order.", "r²SCAN's large moments on Cr or Mn made several metals' volumes over 5% too large in our tests."], "caution": "The crystal's structure or ground state is in some doubt; see the notes after the results.", "values": {"mean_charges_e": {"Cr": 0.69, "Mn": 0.32, "As": -1.02}, "mean_basin_volumes_Å3": {"Cr": 13.3, "Mn": 12.7, "As": 23.3}}, "structure": {"cell": {"a": 5.819}, "sites": [["Cr", "4a", 0, 0, 0], ["Mn", "4c", 0.25, 0.25, 0.25], ["As", "4b", 0.5, 0.5, 0.5]], "relaxed_in": "r²SCAN", "starting_structure": "a calculated one from the Open Quantum Materials Database"}, "ground_state": {"method": "r²SCAN", "program": "our DFT code", "energy_above_hull_meV_per_atom": 143, "magnetic_order": "ferrimagnetic"}, "notes_on_the_results": {"notes": ["The remaining notes are on the crystal's structure and ground state.", "Another structure of this formula, one from the Materials Project in space group P4/nmm, lies 115 meV per atom below the crystal."]}, "run_times": {"this_property": ["Our DFT code, r²SCAN single point with Bader charges (3 atoms, 16×16×16 k-mesh, spin-polarised): 50 s on 4 vCPUs (Intel Xeon)."]}}